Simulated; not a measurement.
{"film": "amorphous Ga–Zn oxide (Ga:Zn = 1:1)", "defect": "one added H", "series": "Added H atoms in amorphous Ga–Zn oxide (Ga:Zn = 1:1), from site to site", "method": "Plane-wave PAW DFT in our DFT code, at the one k-point (¼, ¼, ¼) and at the film's own fixed lattice. r²SCAN found the structures, with the middle of a smooth cutoff at 330 eV in the searches and then at 540 eV. HSE06, DD-PBE0 and HISS are single points at those structures, at 510 eV. DD-PBE0 has 1/ε∞ = 0.306 of exact exchange, by the film's calculated ε∞, and HISS is a double range-separated hybrid. An even number of electrons was relaxed without spin, and then tested for a lower magnetic state in r²SCAN, but in the hybrids only at saddles with a narrow gap. \"HSE06, relaxed\" is no single point, but has each structure converged again in HSE06. At each charge DFT relaxed starting structures about the site, and for a full shell that stayed there a learned potential proposed more. The lowest form at the site was taken, which needn't be the lowest in the cell. Where hops were searched, it then settled, step by step, into any lower minimum that it reaches with its electrons kept, either over less than 0.2 eV or, if that minimum is no hop away, by a way no higher than its lowest hop. Values are for the settled form unless they say otherwise. H was searched throughout one sphere, of radius 3.5 Å about an O, so its forms lie at different places. At +1 it's a hydroxyl. At −1 it was searched as H⁻ on metal, and separately as a hydroxyl beside two electrons that metals trap within 4.2 Å of the H, and a level takes the lower of those in each method unless it says otherwise. That second search mostly began by drawing two metals together as the O between them made way. It had no learned potential, hops or settling, so how fast its form arises is unknown, and charge 0 wasn't started from it. A formation energy has the Fermi level at the conduction edge, counts O from ½O₂ and H from ½H₂ at rest, and has Kumagai and Oba's correction for a charge's images. A level (q/q′) is the Fermi level at which those charges tie. Levels are counted from the same method's conduction edge in the perfect cell, with its atoms at rest, so a negative one is in the gap and a positive one in the band. That edge is at Γ, from a 2×2×2 mesh. Electrons that spread over more than a quarter of the atoms are the band's, and give no value. Atoms' shares and charges, lengths and harmonic wavenumbers are r²SCAN's. A free energy adds the ideal gas and three modes for each atom that comes or goes, and no other change in the film's vibrations or edges. To see whether the glass itself had relaxed, each full shell's form was undone, with any missing O put back in the best of up to 25 holes. A form one hop away wasn't, and may include such a gain. It's the end of one of the lowest few hops, and others may end lower. In, Ga and Zn count as bonded to O within 2.65, 2.35 and 2.5 Å, and to H within 2.45, 2.2 and 2.25. A bond to O is broken or made if it passes that by 0.15 Å on both sides. Coordinates are in Å from the O, the vacant site, the H or the middle of two H.", "film's_making": "The film is modelled by 8 cubic, periodic and stoichiometric cells of 162 atoms, with no surface and no hydrogen of their own. A learned potential cooled each from a melt, at 10 K/ps from 1,900 to 700 K, at no pressure. r²SCAN relaxed the cells to zero pressure, though a cube keeps a shear stress of about 1 GPa, and aged them: it put a vacancy (neutral, and +2) or a proton at each O, or a hydride beside each metal atom, relaxed, undid that and relaxed again, and kept any form that was over 0.04 eV lower with no O–O or metal–metal bond. A wider search can still find lower ones. A sputtered or ALD film isn't made so, and its structure may differ.", "known_errors": "At 34 sites r²SCAN's search was repeated with twice the effort and another seed. Of their 60 forms, 49 kept their energy within 0.05 eV. Seven came out lower, by up to 0.4 eV (about 30% of r²SCAN's gap), and four higher, by up to 0.75. Forms in five compositions were relaxed again in cells eight times as large, in r²SCAN at the lower cutoff and with no new search. Some bare vacancies then gave their electrons to the band, and fell by 0.4 to 1.5 eV (30% of r²SCAN's gap or more), so the small cell can hold forms that a film wouldn't. They were all three neutral ones whose filled level lay within 0.3 eV of the conduction edge, three of 13 from there to 0.7, and seven of nine at +1 within 0.6, but none of 13 deeper forms. With electrons kept at the defect, 39 levels moved by 0.05 eV (root mean square; 4% of that gap), and 81 formation energies by 0.06, but 20 others, in which more than five atoms move over 0.5 Å, by 0.18 (15%). At the same structures, 16 r²SCAN levels differed in VASP by 0.04 eV, and 40 formation energies by 0.07 (root mean squares; 3 and 5% of the gap). From each method's conduction edge, 29 levels lay on average 0.57 eV higher in r²SCAN than in the RPA with G₀W₀'s edge, and 0.40 higher in HSE06 (19 and 14% of G₀W₀'s gap). DD-PBE0's and HISS's differed from the RPA's by 2 and 5% of it (root mean squares), though their gaps are 17% wider. Those tests were made before the hydroxyl was searched at −1. With about twice the starts its energy stayed within 0.05 eV at 17 of 24 sites, fell at six, by up to 0.3 eV (about 25% of r²SCAN's gap), and rose at one, by 0.4. A site then also starts from the whole cell's other minima, which lowered about one in eight, by a median of 0.3 eV and up to 1.2. Others may be missed by as much. In cells eight times as large, 20 forms with two electrons trapped beside one H were relaxed again too. Five of the nine whose filled level lay over r²SCAN's conduction edge or within 0.3 eV of it gave them to the band, but none of 11 deeper ones. With their electrons kept, their levels moved by 0.05 eV (root mean square; 3% of r²SCAN's gap). With the hydroxyl, 13 r²SCAN levels differed in VASP by 0.02 eV (2% of the gap), and 11 lay on average 0.57 eV over the RPA's, HSE06's 0.36 over, DD-PBE0's 0.04 under and HISS's 0.06 over (19, 12, 1 and 2% of G₀W₀'s gap). The correction for images puts its whole charge at the H, which by a model of two point charges lowers its level by about 0.02 eV.", "lab_check": "We found no measured thermodynamic level or formation energy of this defect in an amorphous film, so those and their trends with composition are unchecked. r²SCAN and HSE06 make H a shallow donor in crystalline ZnO, In₂O₃ and β-Ga₂O₃, as H or muonium is observed to be, while DD-PBE0 and HISS put its (+1/−1) level 0.3 eV under β-Ga₂O₃'s conduction edge. In dense amorphous InGaZnO₄ each method makes the lowest H⁺ stabler than the lowest H⁻ up to the conduction edge, in all eight cells, and in HSE06 no neutral atom was stable at any of 58 sites, as measured carriers and muons imply. A hydroxyl beside two trapped electrons, which was searched after that check, is stabler than the cell's lowest H⁺ at the edge in one of them in DD-PBE0 and HISS, and in none in r²SCAN or HSE06. With no bar set, H⁻'s filled level there (at the 50 or so sites where it stood out from the valence band) was on average 27% shallower in HSE06 than a measured state that grows with H but may be OH's, and 3 to 6% deeper in HISS and DD-PBE0. Five of hydrogen's harmonic wavenumbers in crystalline ZnO and In₂O₃ were 5.3% from measured ones in r²SCAN (root mean square, with the stretches' anharmonicity taken out), which just misses our bar of 5%. HSE06's gap of amorphous InGaZnO₄ is 21% under measured ones, and DD-PBE0's and HISS's are 8 to 9% over.", "cell": {"atoms": "Ga36 Zn36 O90", "side_Å": 12.69, "film's_density_g/cm³": 5.17}, "site": "cell 7, site 116, an O that was chosen at random, apart from its cell's others", "cell's_gap_eV": {"r²SCAN": 1.85, "HSE06": 3.09, "DD-PBE0": 4.35, "HISS": 3.98, "HSE06, relaxed": 3.12}, "calculated_static_permittivity_in_the_correction": 10.8, "charges": [{"charge": "+1", "starting_structures": "52, of which 12 went to another place or bonding", "hydrogen_is": "a hydroxyl", "hydrogen": [{"nearest_O_Å": 0.986, "next_O_Å": 1.77, "between_those_O_Å": 2.74, "nearest_O's_metals": "Ga at 1.86 Å (4 O), Zn at 2.02 Å (4 O)", "Bader_charge_e": 0.6}], "from_the_chosen_site_Å": 3.04, "film's_change": {"furthest_move": "Zn by 1.64 Å", "move_over_0.5_Å": "3 Zn and 1 Ga", "bonds_broken": "1 Ga–O and 4 Zn–O", "bonds_made": "3 Zn–O"}, "atoms_within_3.5_Å_xyz": "H 0.00 0.00 0.00; O 0.98 -0.05 -0.14; O -1.62 0.36 0.62; Ga -0.62 1.48 1.64; Ga 1.47 1.60 -0.84; Zn 1.08 -2.03 -0.49; O -0.52 -2.42 0.61; O 0.21 2.52 0.35; Ga -2.24 -1.45 0.56; O -2.44 -1.01 -1.38; Zn -2.75 0.89 -0.90; O 0.66 1.72 -2.49; O 0.54 0.91 2.92; O 0.53 -2.18 -2.36; Ga -1.23 -1.64 -2.67", "H's_wavenumbers_cm⁻¹": [3283, 1237, 846], "formation_energy_eV": {"r²SCAN": 0.06, "HSE06": 0.33, "DD-PBE0": 0.83, "HISS": 0.65, "HSE06, relaxed": 0.35}, "of_which_the_images'_correction_in_r²SCAN_eV": 0.12, "a_lower_form_one_hop_away": {"hop": "the proton moves to another O", "barrier_in_r²SCAN_eV": 0.74, "formation_energy_eV": {"r²SCAN": 0.05, "HSE06": 0.34, "DD-PBE0": 0.86, "HISS": 0.7, "HSE06, relaxed": 0.36}}, "to_add_for_a_free_energy_eV": {"for its H, against 0.05 bar of H₂": {"100 °C": 0.45}}}, {"charge": "0", "searched_without": "any start from the hydroxyl beside trapped electrons, which with one electron may be a form too, and the lowest", "starting_structures": "2, of which 1 trapped their charge elsewhere in the film and 1 gave electrons to the conduction band", "no_form": "r²SCAN found none here, and the hybrids weren't tried."}, {"charge": "−1", "searched_as": "H⁻ on metal", "starting_structures": "45, of which 11 went to another place or bonding", "hydrogen_is": "H on metal", "hydrogen": [{"nearest_O_Å": 2.523, "its_metals": "Ga at 1.56 Å (3 O), Zn at 2.09 Å (4 O)", "Bader_charge_e": -0.42}], "from_the_chosen_site_Å": 2.85, "film's_change": {"furthest_move": "O by 1.21 Å", "move_over_0.5_Å": "1 O", "bonds_broken": "1 Ga–O", "bonds_made": "1 Ga–O and 1 Zn–O"}, "atoms_within_3.5_Å_xyz": "H 0.00 0.00 0.00; Ga 0.28 -1.14 -1.04; Zn -1.59 1.11 0.77; O -2.28 -0.70 0.82; O -0.66 0.67 2.49; O 0.51 -0.13 -2.63; O 1.97 -1.85 -0.64; O -1.15 2.54 -0.55; O -0.71 -2.67 -0.93; O 1.97 2.03 -0.80; Ga -1.20 -1.19 2.41; Zn 2.19 -1.55 1.30; O 0.55 -2.02 2.19; O 2.36 0.41 1.87; Zn 2.27 0.76 -2.31; Ga 1.00 1.28 2.96; Ga 0.55 3.18 -1.07; Ga 2.79 1.92 0.83", "H's_wavenumbers_cm⁻¹": [1895, 753, 658], "highest_filled_Kohn–Sham_level_with_over_8%_on_H,_where_near_or_over_the_valence_edge_eV": {"HSE06": -2.87, "DD-PBE0": -4.11, "HISS": -3.76, "HSE06, relaxed": -2.88}, "formation_energy_eV": {"r²SCAN": 0.96, "HSE06": 0.81, "DD-PBE0": 0.28, "HISS": 0.49, "HSE06, relaxed": 0.78}, "of_which_the_images'_correction_in_r²SCAN_eV": 0.13, "to_add_for_a_free_energy_eV": {"for its H, against 0.05 bar of H₂": {"100 °C": 0.32, "250 °C": 0.44}}}, {"charge": "−1", "searched_as": "a hydroxyl beside two trapped electrons", "starting_structures": "82, of which 14 went to another place or bonding, 6 gave electrons to the conduction band and 1 trapped their charge elsewhere in the film", "hydrogen_is": "a hydroxyl", "hydrogen": [{"nearest_O_Å": 0.969, "next_O_Å": 2.42, "between_those_O_Å": 3.22, "nearest_O's_metals": "Zn at 1.91 Å (4 O), Zn at 1.99 Å (3 O)", "Bader_charge_e": 0.59}], "trapped_electrons": {"of_the_highest_filled_level": "Zn with 3 O has 21% (and gains 0.50 e), Ga with 3 O has 18% (and gains 0.68 e)", "closest_of_those_metals": "Zn–Ga at 2.34 Å, against 2.84 in the perfect film"}, "from_the_chosen_site_Å": 2.58, "film's_change": {"furthest_move": "O by 2.11 Å", "move_over_0.5_Å": "3 O, 1 Ga and 1 Zn", "bonds_broken": "2 Ga–O and 1 Zn–O", "bonds_made": "1 Ga–O"}, "atoms_within_3.5_Å_xyz": "H 0.00 0.00 0.00; O 0.92 0.13 0.26; O -1.28 -0.69 -1.93; Zn 1.43 1.98 0.26; Zn 1.43 -0.26 2.15; O -2.38 -0.74 0.82; O 0.33 -1.99 2.05; O -0.25 0.49 2.84; Zn -2.10 -1.97 -0.70; Ga -1.52 -0.81 2.44; Zn 2.81 -0.28 -1.40; O 1.58 -1.51 -2.28; O 2.33 1.62 -1.51; O -0.52 -3.13 -0.57; Ga 0.82 -3.10 0.67; Ga 0.08 -0.95 -3.14; Zn 0.60 2.29 -2.33; O -1.40 2.28 -2.08; Ga -2.32 0.73 -2.39", "H's_wavenumbers_cm⁻¹": [3688, 841, 577], "trapped_electrons'_Kohn–Sham_level_eV": {"r²SCAN": -1.14, "HSE06": -1.93, "DD-PBE0": -3.07, "HISS": -2.58, "HSE06, relaxed": -1.92}, "formation_energy_eV": {"r²SCAN": 0.66, "HSE06": 0.43, "DD-PBE0": -0.1, "HISS": 0.07, "HSE06, relaxed": 0.41}, "of_which_the_images'_correction_in_r²SCAN_eV": 0.11, "to_add_for_a_free_energy_eV": {"for its H, against 0.05 bar of H₂": {"100 °C": 0.43}}, "relaxed_at_+1,_in_r²SCAN_at_the_lower_cutoff": {"over_the_form_given_at_+1_eV": 0.6, "film's_furthest_atom_from_its_first_place_Å": 0.25}}], "level_(+1/−1)_from_the_conduction_edge_eV": {"r²SCAN": 0.3, "HSE06": 0.05, "DD-PBE0": -0.46, "HISS": -0.29, "HSE06, relaxed": 0.03}, "that_level_with_each_form_at_−1_eV": {"searched as H⁻ on metal": {"r²SCAN": 0.45, "HSE06": 0.24, "DD-PBE0": -0.27, "HISS": -0.08, "HSE06, relaxed": 0.22}, "searched as a hydroxyl beside two trapped electrons": {"r²SCAN": 0.3, "HSE06": 0.05, "DD-PBE0": -0.46, "HISS": -0.29, "HSE06, relaxed": 0.03}}, "that_level_with_the_lower_forms_one_hop_away_eV": {"r²SCAN": 0.31, "HSE06": 0.04, "DD-PBE0": -0.48, "HISS": -0.32, "HSE06, relaxed": 0.03}, "stable_charge_at_the_conduction_edge,_before_any_hop": {"r²SCAN": "+1", "HSE06": "+1", "DD-PBE0": "−1", "HISS": "−1", "HSE06, relaxed": "+1"}, "those_methods_agree_on_it": false, "repeats": [{"method": "Exact exchange with RPA correlation in our DFT code, on r²SCAN's orbitals, with a screening cutoff of 200 eV and at the same k-point and structures. The program warns of so coarse a mesh, but in one InGaZnO₄ cell a 2×2×2 one moved a level and two barriers by under 0.01 eV (about 1% of a barrier). The gap and the edge are G₀W₀'s, on r²SCAN, with a 2×2×2 mesh and a screening cutoff of 100 eV, and the images' correction is r²SCAN's.", "cell's_gap_eV": 3.81, "level_(+1/−1)_with_the_first_form_at_−1,_from_the_conduction_edge_eV": -0.29}], "notes": ["At charge +1, the film doesn't go back once the defect is undone, but in r²SCAN stays 0.25 eV over where it began."], "note_on_the_runs": "A run of rough relaxations has up to four, with the time of all and the steps of the longest.", "run_times": ["rough r²SCAN relaxations of a search, in our DFT code, 54 runs (162 to 163 atoms): 93 to 2,398 s each on 4 vCPUs (AMD EPYC, Intel Xeon).", "relaxations with a learned potential, and not DFT, 2 runs (163 atoms): 8 s each on one shared H100.", "r²SCAN relaxation and single point, in our DFT code, 4 runs (162 to 163 atoms): 250 to 505 s each on 8 vCPUs (Intel Xeon).", "single points in HSE06, DD-PBE0, HISS, with the search for lower states, in our DFT code, 3 runs (163 atoms): 38 to 66 s each on one H100.", "HSE06 relaxation and single point, in our DFT code, 3 runs (163 atoms): 24 to 28 s each on one H100.", "r²SCAN force constants by finite differences, in our DFT code, 3 runs (163 atoms): 338 to 714 s each on 8 vCPUs (AMD EPYC, Intel Xeon).", "the molecule H₂ in each method, in our DFT code (2 atoms): 50 s on one H200.", "single point with r²SCAN, then GW, in our DFT code (162 atoms): 34 s on one H100.", "single point with r²SCAN, then the RPA, in our DFT code, 2 runs (163 atoms): 80 to 88 s each on one H100.", "rough r²SCAN relaxations of a search, in our DFT code (162 atoms): 8 s on one H200.", "r²SCAN relaxation and single point, in our DFT code (162 atoms): 11 s on one H200.", "single points in HSE06, DD-PBE0, HISS, with the search for lower states, in our DFT code (162 atoms): 34 s on one H200.", "HSE06 relaxation and single point, in our DFT code (162 atoms): 17 s on one H200.", "single points in r²SCAN, HSE06, DD-PBE0, HISS, with the search for lower states, in our DFT code (162 atoms): 113 s on one H200.", "single points in HSE06, with the search for lower states, in our DFT code (162 atoms): 30 s on one H200."]}